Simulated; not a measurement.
{"formula": "Zr2ON2", "space_group": "Cc", "property": "relaxed structure and formation energy", "method": {"name": "r²SCAN", "program": "dft", "known_error": "On compounds other than oxides and halides in our tests, it missed measured formation enthalpies by 0.06 eV per atom and volumes by 1.6% on average. Its competing phases and elements may have used any of our builds. Put on one zero, their energies agreed within 0.13 meV per atom in nine of ten, but about one magnetic run in fifty ended in another state."}, "notes": ["A learned potential took the relaxation's first steps, and DFT finished it. No distortion of lower symmetry was looked for, except any that an order of spins or orbitals brings, so the crystal may be unstable against one.", "The hull is built from a list of measured and predicted phases of these elements, in the same method. Most of those were relaxed by a learned potential and then loosely by DFT, which in a few left the potential's cell as it was.", "In our tests the cohesive energies of 22 transition metals missed by 0.4 eV per atom on average, and a compound carries its elements' errors in proportion.", "A label such as Zr1 counts that element's sites, in the structure's order.", "The formation energy is relative to ω-Zr (lower in r²SCAN than its usual form), O₂ molecules and N₂ molecules.", "The gap in r²SCAN is typically 20 to 30% too narrow, by our tests."], "structure": {"cell": {"a": 9.452, "b": 5.573, "c": 5.867, "beta": 123.4}, "sites": [["Zr", "4a", 0, 0.2325, 0], ["Zr", "4a", 0.2101, 0.2613, 0.6497], ["O", "4a", 0.4452, 0.0958, 0.8382], ["N", "4a", 0.0924, 0.047, 0.8098], ["N", "4a", 0.2431, 0.3999, 0.3275]], "relaxed_in": "r²SCAN", "before_relaxation": {"source": "a calculated one from the Materials Project", "space_group": "Cc", "cell": {"a": 9.538, "b": 5.619, "c": 5.927, "beta": 123.4}, "sites": [["Zr", "4a", 0, 0.2322, 0], ["Zr", "4a", 0.2095, 0.261, 0.6481], ["O", "4a", 0.4449, 0.0955, 0.8355], ["N", "4a", 0.0921, 0.0465, 0.8094], ["N", "4a", 0.2428, 0.4006, 0.3274]]}}, "values": {"formation_energy_eV_per_atom": -2.32, "energy_above_hull_meV_per_atom": 84, "cohesive_energy_eV_per_atom": 7.08, "band_gap_eV": 2.42, "gap_is_direct": false, "least_direct_gap_eV": 2.44, "density_g_per_cm3": 5.83, "volume_Å3_per_atom": 12.9, "magnetic_order": "none", "dimensions_of_bonding": 3, "is_polar": true, "nearest_neighbours_Å": {"Zr–N": 2.04, "Zr–O": 2.07}, "neighbours": {"Zr1": "4 N (1 at 2.04, 2 at 2.18 and 1 at 2.23 Å) and 2 O at 2.17 and 2.50 Å [ZrN₄O₂ octahedron, uneven bonds, angles 74 to 108°]", "Zr2": "2 O at 2.07 and 2.28 Å and 4 N at 2.10 to 2.39 Å [ZrO₂N₄ octahedron, uneven bonds, angles 76 to 108°]", "O": "4 Zr at 2.07 to 2.50 Å", "N1": "4 Zr at 2.04 to 2.39 Å", "N2": "4 Zr at 2.10 to 2.23 Å"}, "shortest_distances_of_other_pairs_Å": {"Zr–Zr": 3.19}, "lowest_mixture_of_other_formulas": [{"formula": "Zr3O3N2", "space_group": "Cm", "share_of_atoms": 0.533, "formation_energy_eV_per_atom": -2.903, "structure_is_from": "the Materials Project"}, {"formula": "Zr3N4", "space_group": "Pnma", "share_of_atoms": 0.467, "formation_energy_eV_per_atom": -1.806, "structure_is_from": "the Materials Project"}], "energy_above_that_mixture_meV_per_atom": 71}, "notes_on_the_results": {"notes": ["Through its 2 O and 4 N, each Zr shares a face with 1 Zr, edges with 3 Zr, and corners with 9 Zr (Zr–N/O–Zr 111 to 136°).", "The crystal lies 84 meV per atom above another structure of this formula, one from the Materials Project in space group P1. That structure has a formation energy of −2.404 eV per atom and 13.1 Å³ per atom, and is listed with 40 atoms in its primitive cell. On its own mesh of k-points, that structure's gap is 2.1 eV in r²SCAN.", "No moments survive from a start with parallel spins.", "The band gap is indirect, from a point near k = (0.69, 0.26, −0.19) to a point near k = (0.77, 0.32, −0.2). At their nearest, the two edges' k-points lie 0.09 Å⁻¹ apart. The least direct gap lies at a point near k = (0.76, 0.29, −0.21). Here k is in the reciprocal axes of the conventional cell."]}, "run_times": {"relaxation_and_ground_state": ["The learned potential PET-MAD, first guess at the structure, which DFT may not use (10 atoms): 7 s on 4 vCPUs (AMD EPYC).", "r²SCAN single point, 2 runs (10 atoms): 17 s (72 k-points, spin-polarised) and 24 s (300 k-points) on 4 vCPUs (Intel Xeon).", "r²SCAN relaxation (10 atoms, 72 k-points, 6 steps): 13 s on 4 vCPUs (AMD EPYC).", "r²SCAN single point with band energies, 3 runs (10 atoms, 72 k-points): from 9 s (bands at 49 k-points) to 26 s (bands at 137 k-points) on 4 vCPUs (Intel Xeon), summing to 44 s.", "Together these used 7.0 vCPU-minutes."]}}